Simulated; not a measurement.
{"formula": "CsV3O6(TeO3)2", "space_group": "P6_3", "property": "relaxed structure and formation energy", "method": {"name": "r²SCAN", "program": "dft", "known_error": "On oxides and halides in our tests, it missed measured formation enthalpies by 0.07 eV per atom and volumes by 1% on average. Its competing phases and elements may have used any of our builds. Put on one zero, their energies agreed within 0.13 meV per atom in nine of ten, but about one magnetic run in fifty ended in another state."}, "notes": ["A learned potential took the relaxation's first steps, and DFT finished it. No distortion of lower symmetry was looked for, except any that an order of spins or orbitals brings, so the crystal may be unstable against one.", "The values with spin–orbit coupling rest on a further run, with no atom moved. All the others leave it out.", "The hull is built from a list of measured and predicted phases of these elements, in the same method. Most of those were relaxed by a learned potential and then loosely by DFT, which in a few left the potential's cell as it was.", "In our tests the cohesive energies of 22 transition metals missed by 0.4 eV per atom on average, and a compound carries its elements' errors in proportion.", "A label such as Te1 counts that element's sites, in the structure's order.", "The formation energy is relative to bcc Cs, bcc V, trigonal Te and O₂ molecules.", "Our list of phases has no other structure of this formula, so none was compared.", "In a chromate or an alkali metal's vanadate, the gap in r²SCAN can be too wide, as four were by 15 to 23% in our tests."], "structure": {"cell": {"a": 7.199, "c": 11.6}, "sites": [["Cs", "2b", "1/3", "2/3", 0.0046], ["V", "6c", 0.1241, 0.3342, 0.6791], ["Te", "2a", 0, 0, 0.4135], ["Te", "2b", "1/3", "2/3", 0.4374], ["O", "6c", 0.0824, 0.5377, 0.6991], ["O", "6c", 0.1174, 0.8688, 0.1482], ["O", "6c", 0.1213, 0.8576, 0.8324], ["O", "6c", 0.1902, 0.7882, 0.5138]], "relaxed_in": "r²SCAN", "before_relaxation": {"source": "a calculated one from the Materials Project", "space_group": "P6_3", "cell": {"a": 7.275, "c": 11.87}, "sites": [["Cs", "2b", "1/3", "2/3", 0], ["V", "6c", 0.1298, 0.334, 0.679], ["Te", "2a", 0, 0, 0.4126], ["Te", "2b", "1/3", "2/3", 0.4398], ["O", "6c", 0.0851, 0.5397, 0.6998], ["O", "6c", 0.1178, 0.8705, 0.1472], ["O", "6c", 0.1209, 0.8566, 0.8324], ["O", "6c", 0.1882, 0.7878, 0.5142]]}}, "values": {"formation_energy_eV_per_atom": -2.041, "energy_above_hull_meV_per_atom": 4, "cohesive_energy_eV_per_atom": 5.0, "band_gap_eV": 2.93, "gap_is_direct": true, "least_direct_gap_eV": 2.93, "density_g_per_cm3": 4.68, "volume_Å3_per_atom": 14.46, "magnetic_order": "none", "formation_energy_with_spin_orbit_eV_per_atom": -2.035, "band_gap_with_spin_orbit_eV": 2.91, "least_direct_gap_with_spin_orbit_eV": 2.91, "dimensions_of_bonding": 3, "is_polar": true, "nearest_neighbours_Å": {"V–O": 1.65, "Te–O": 1.88, "Cs–O": 3.09}, "neighbours": {"Cs": "12 O at 3.09 to 3.55 Å [3 more O at 3.70 Å]", "V": "6 O (2 at 1.65 to 1.66 and 4 at 1.87 to 2.18 Å, the nearest two 104° apart) [VO₆ octahedron, uneven bonds, angles 78 to 104°]", "Te1 and Te2": "3 O at 1.88 to 1.90 Å [TeO₃ trigonal pyramid]", "O1 and O2": "2 V (1 at 1.65 to 1.66 and 1 at 2.14 to 2.18 Å) (143 to 146° apart) and 1 Cs at 3.09 to 3.44 Å", "O3 and O4": "1 V at 1.87 to 2.00 Å, 1 Te at 1.88 to 1.90 Å (V–O–Te 129 to 132°) and 1 Cs at 3.21 to 3.55 Å"}, "shortest_distances_of_other_pairs_Å": {"V–V": 3.63, "Cs–V": 3.86}, "lowest_mixture_of_other_formulas": [{"formula": "CsV3O8", "space_group": "P2_1/m", "share_of_atoms": 0.667, "formation_energy_eV_per_atom": -2.54, "structure_is_from": "the Materials Project"}, {"formula": "TeO2", "space_group": "P4_32_12", "share_of_atoms": 0.333, "formation_energy_eV_per_atom": -1.056, "structure_is_from": "the Materials Project"}], "energy_above_that_mixture_meV_per_atom": 4}, "notes_on_the_results": {"notes": ["Through its 6 O, V shares corners with 4 V (V–O–V 143 to 146°) and 2 Te. Through its 3 O, each Te shares corners with 3 V. That count leaves out Cs.", "The relaxed crystal is itself among the listed phases, one from the Materials Project, and the Materials Project or the COD lists a sample in its space group.", "No moments survive from a start with parallel spins.", "The band gap is direct, at M. The valence bands are as high at H, to within 0.01 eV."]}, "run_times": {"relaxation_and_ground_state": ["The learned potential PET-OMat, first guess at the structure, which DFT may not use (36 atoms): 10 s on 4 vCPUs (AMD EPYC).", "r²SCAN single point, 2 runs (36 atoms): 17 s (32 k-points, spin-polarised) and 20 s (108 k-points) on 16 vCPUs (AMD EPYC).", "r²SCAN single point (36 atoms, 18 k-points): 24 s on 4 vCPUs (AMD EPYC).", "r²SCAN relaxation (36 atoms, 32 k-points, 8 steps): 26 s on 16 vCPUs (AMD EPYC).", "r²SCAN single point with band energies, 2 runs (36 atoms, 32 k-points): 15 s (bands at 36 k-points) and 29 s (bands at 26 k-points) on 16 vCPUs (AMD EPYC).", "r²SCAN+SOC single point with band energies (36 atoms, 18 k-points, bands at 11 k-points): 45 s on 16 vCPUs (AMD EPYC).", "Together these used 43 vCPU-minutes."]}}